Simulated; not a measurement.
{"formula": "C4H4Cl6Ga2N2", "space_group": "P2_1/c", "property": "orbital make-up of the electronic states", "method": {"name": "r²SCAN+rVV10, with Löwdin's projections of the states", "program": "our DFT code", "known_error": "In our tests on 61 crystals, our DFT code and VASP agreed within 0.05 eV on a centre and 1 point on a share nine times in ten, but another choice of orbitals often changes a share by 10 to 60% of itself, and typically moves a centre by 0.1 eV, or by 0.3 for an early metal's d and 0.7 for a metal's p."}, "notes": ["Our DFT code projects the states on free atoms' orbitals, made orthogonal by Löwdin's method, and our own script averages over energy, so counts and shares are approximate.", "A shell's centre is the mean energy of the middle 80% of its filled states, over all its element's atoms, and its marks are the means around their 10% and 90% points. Its count includes its share of the bonds, so a formally empty shell has one too.", "Energies are from the valence-band top, and states are counted down to −12 eV, or −17 for Ga 4s. A shell may have gaps between its marks, so its centre is a mean and needn't be a level. Weight in a distant band can pull a mark far out, and the centre too.", "The shares of the highest filled and the lowest empty state are means over any states that are degenerate with them. Those within 0.3 eV can differ, since a flatter band nearby can outweigh that state.", "The rest of the states lies in shells that aren't named, such as most elements' outer s, or in no orbital, as between the atoms.", "The remaining notes are on the crystal's structure and ground state.", "In a crystal of molecules, the gap in r²SCAN+rVV10 was typically 35 to 45% narrower than by G₀W₀ in our tests."], "caution": "Some of these results are doubtful; see the notes after them.", "structure": {"cell": {"a": 6.642, "b": 15.238, "c": 7.24, "beta": 118.69}, "sites": [["Ga", "4e", 0.247, 0.1295, 0.2817], ["C", "4e", 0.0594, 0.0834, 0.5646], ["C", "4e", 0.0463, 0.5313, 0.8507], ["N", "4e", 0.1037, 0.0515, 0.416], ["H", "4e", 0.1082, 0.1506, 0.6154], ["H", "4e", 0.0871, 0.5563, 0.7326], ["Cl", "4e", 0.0548, 0.6852, 0.4761], ["Cl", "4e", 0.4166, 0.036, 0.1787], ["Cl", "4e", 0.4645, 0.2157, 0.5308]], "relaxed_in": "r²SCAN+rVV10", "starting_structure": "a measured one from the Crystallography Open Database"}, "values": {"filled_shells": {"Ga 4s": {"electrons_per_atom": 0.8, "centre_eV": -7.4, "lower_mark_eV": -14.4, "upper_mark_eV": -4.0}, "Ga 4p": {"electrons_per_atom": 0.9, "centre_eV": -2.35, "lower_mark_eV": -4.9, "upper_mark_eV": -1.3}, "C 2p": {"electrons_per_atom": 2.7, "centre_eV": -5.24, "lower_mark_eV": -10.2, "upper_mark_eV": -1.2}, "N 2p": {"electrons_per_atom": 3.5, "centre_eV": -5.19, "lower_mark_eV": -10.4, "upper_mark_eV": -1.9}, "H 1s": {"electrons_per_atom": 0.7, "centre_eV": -5.77, "lower_mark_eV": -10.0, "upper_mark_eV": -3.3}, "Cl 3p": {"electrons_per_atom": 5.4, "centre_eV": -1.04, "lower_mark_eV": -2.9, "upper_mark_eV": -0.2}}, "shares_within_0.3_eV_of_the_valence_band_top_percent": {"Cl 3p": 97, "C 2p": 1, "N 2p": 1, "the rest": 1}, "shares_within_0.3_eV_of_the_conduction_band_bottom_percent": {"N 2p": 49, "C 2p": 45, "Cl 3p": 2, "Ga 4p": 1, "the rest": 3}, "shares_of_the_highest_filled_state_percent": {"Cl 3p": 95, "N 2p": 2, "C 2p": 1, "Ga 4p": 1, "the rest": 2}, "shares_of_the_lowest_empty_state_percent": {"N 2p": 49, "C 2p": 44, "Cl 3p": 2, "Ga 4p": 2, "the rest": 3}}, "ground_state": {"method": "r²SCAN+rVV10", "program": "our DFT code", "energy_above_hull_meV_per_atom": 150, "magnetic_order": "none"}, "notes_on_the_results": {"notes": ["What a shell has below the lowest energy that is counted, as in the 2s bands of N, O and F, is left out, so its count can be short. That limit may run through a band here, so the marks and centres of C 2p and N 2p may depend on it."]}, "run_times": {"this_property": ["Our DFT code, r²SCAN+rVV10 single point with density of states (36 atoms, 60 k-points, 360-point k-mesh for the density of states): 88 s on 16 vCPUs (AMD EPYC)."]}}